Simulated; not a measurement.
{"formula": "C9H13N3O4", "space_group": "P-1", "property": "effective masses", "method": {"name": "r²SCAN+rVV10 without spin–orbit coupling or phonons, as the bare bands' conductivity masses, averaged over each edge's carriers at 300 K", "program": "The DFT code and BoltzTraP2 26.3.1"}, "notes": ["A carrier's mass is the harmonic mean over directions.", "The distance to the next band is the least at one k-point, among the states within 0.1 eV of the edge.", "A density-of-states mass gives the effective density of states at 300 K, and can lie under the conductivity mass where a band isn't parabolic.", "Values are capped at 50 mₑ. A heavier mass is only rough, and the interpolation's noise can make it far too light.", "Coordinates of k are in the reciprocal axes of the conventional cell.", "The remaining notes are on the crystal's structure and ground state.", "In a crystal of molecules, the gap in r²SCAN+rVV10 was typically 35 to 45% narrower than by G₀W₀ in our tests."], "caution": "The crystal's structure or ground state is in some doubt; see the notes after the results.", "structure": {"cell": {"a": 3.818, "b": 9.772, "c": 13.571, "alpha": 85.68, "beta": 84.97, "gamma": 82.84}, "sites": [["C", "2i", 0.0381, 0.2117, 0.3643], ["C", "2i", 0.0387, 0.7837, 0.7347], ["C", "2i", 0.0701, 0.6163, 0.1032], ["C", "2i", 0.0567, 0.103, 0.1026], ["C", "2i", 0.1197, 0.2801, 0.8264], ["C", "2i", 0.1001, 0.6728, 0.5717], ["C", "2i", 0.1102, 0.1096, 0.2088], ["C", "2i", 0.2852, 0.4897, 0.1471], ["C", "2i", 0.3797, 0.0025, 0.3497], ["H", "2i", 0.1221, 0.3748, 0.4508], ["H", "2i", -0.0265, 0.0033, 0.0897], ["H", "2i", 0.1116, 0.4133, 0.947], ["H", "2i", 0.1403, 0.8128, 0.9198], ["H", "2i", 0.2083, 0.6987, 0.7674], ["H", "2i", 0.2603, 0.6711, 0.055], ["H", "2i", 0.2407, 0.7127, 0.504], ["H", "2i", 0.219, 0.5836, 0.265], ["H", "2i", 0.3026, 0.1142, 0.0566], ["H", "2i", 0.284, 0.1773, 0.6571], ["H", "2i", 0.2725, 0.5943, 0.6113], ["H", "2i", 0.3525, 0.1018, 0.54], ["H", "2i", 0.4447, 0.922, 0.2097], ["O", "2i", 0.0364, 0.2891, 0.7371], ["O", "2i", 0.3446, 0.1889, 0.8611], ["O", "2i", 0.3593, 0.4937, 0.2405], ["O", "2i", 0.3966, 0.391, 0.0991], ["N", "2i", 0.2413, 0.1059, 0.406], ["N", "2i", 0.3167, 0.004, 0.2525], ["N", "2i", 0.4165, 0.1042, 0.6118]], "relaxed_in": "r²SCAN+rVV10", "starting_structure": "a measured one from the Crystallography Open Database"}, "values": {"electron_mass_mₑ": 8.5, "electron_masses_by_direction_mₑ": {"along a": 3.0, "at 5° from the normal to the ac plane": "over 50", "at 2° from the normal to the ab plane": "over 50"}, "electron_density_of_states_mass_mₑ": 8.3, "effective_density_of_conduction_states_at_300_K_per_cm3": 5.9e+20, "conduction_bottom_at": "Γ", "distance_to_the_next_conduction_band_eV": 0.0, "hole_mass_mₑ": 7.3, "hole_masses_by_direction_mₑ": {"at 5° from a": 3.2, "at 6° from [01−1]": 14, "at 16° from [1−1−1]": 50}, "hole_density_of_states_mass_mₑ": 5.2, "effective_density_of_valence_states_at_300_K_per_cm3": 2.9e+20, "valence_top_at": "zone-boundary point k = (0.5, 0.5, 0)", "distance_to_the_next_valence_band_eV": 0.06}, "ground_state": {"method": "r²SCAN+rVV10", "program": "dft", "energy_above_hull_meV_per_atom": 128, "magnetic_order": "none"}, "notes_on_the_results": {"notes": ["Electrons, whose edge lies at Γ: 3.02 mₑ along a, 54 at 5° from the normal to the ac plane and 310 at 2° from the normal to the ab plane, with a harmonic mean of 8.52. Their density-of-states mass, with all bands and valleys, is 8.25 mₑ. At the edge's own wavevector, the next band lies 0.04 eV higher. Among the states within 0.1 eV of the edge, that vertical distance falls to zero.", "The remaining notes are on the crystal's structure and ground state.", "Its volume ends 8% smaller and its cell's a ends 7% shorter than in the measured structure from which it began. The calculation leaves out thermal and zero-point expansion."], "on_the_method": {"known_error": "We have no test on crystals of molecules or on bands as narrow as its electrons' and holes', whose masses depend strongly on the functional, and whose real carriers often hop as small polarons."}}, "run_times": {"this_property": ["r²SCAN+rVV10 single point with band energies, 4 runs (58 atoms, 20 k-points): from 27 s (bands at 67 k-points) to 67 s (bands at 320 k-points) on 16 vCPUs (Intel Xeon), summing to 3.3 min.", "BoltzTraP2, band interpolation and Boltzmann transport (58 atoms, 6 bands, 318 irreducible k-points): 2 s on 4 vCPUs (AMD EPYC).", "Together these used 53 vCPU-minutes."]}}